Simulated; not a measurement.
{"material": "Cd on AlGaAs₂(001)", "family": "semiconductors under one contact", "design": {"semiconductor": "AlGaAs2", "face": "(001)", "contact": "Cd"}, "name": "Cd on AlGaAs₂(001)", "semiconductor": "AlGaAs2", "semiconductor_face": "(001)", "contact": "Cd", "contact_structure": "hcp", "contact_space_group": "P6_3/mmc", "spin": "none, so any magnetic order is left out", "terminating_element": null, "segregated_element": null, "method": "Periodic cells of alternating semiconductor and contact, each with two interfaces and its own orientation of the contact, which takes the strain. The learned potential PET-MAD chose each cell's endings and arrangement. Our DFT code then relaxed all but the semiconductor's middle in r²SCAN (PAW, 480 eV). A barrier joins r²SCAN's Fermi level to the bulk's HSE06 band edges through the electrostatic potential in that middle, with spin–orbit coupling in the valence edge. It and the interface energy are means of the cell's two interfaces. The interface energy is against the bulk semiconductor and the strained contact, whose strain energy is the learned potential's, at the chemical potentials given, which are in the middle of any range that is left free, and against the pure element for any added atoms. That with no reservoir has each cell at the potentials that favour it least, of those that the two crystals allow with the difference between the two mixed elements held as given. A relaxation has settled once its forces are under 0.12 eV/Å and the next step promises under 0.03 eV, or once they are under 0.35 eV/Å and two steps have gained under 0.03 eV.", "check_against_measurements": {"summary": "The calculated electron barriers were compared with 84 published values, for cleanly laid metals and a few silicides on 16 semiconductors, and their difference between two semiconductors under one contact was 0.42 eV off (root mean square), or 0.38 eV without two partly finished cases. Diamond, SiC, GaN and ZnO were then set aside, as their barriers had been 0.6 to 1.2 eV off in separate checks of changing the contact, and on the other eleven it was 0.30 eV off, against 0.58 eV for predicting none, with barriers that were 0.16 eV too low on average, and nearly 0.4 eV on ZnS, ZnTe and CdTe. The difference between two contacts on one III–V crystal was worse than predicting none, and so was that between two nitrides or other such compounds on Si or Ge. On Ge, counting a later comparison, six of the seven contacts that were calculated under 0.35 eV measure 0.49 to 0.60. The ordered alloys, InAs, GaSb, AlSb, AlP, BP, BAs, BeTe, CdSe, the polar faces of CdS, compound contacts on any of these but Si and Ge, hole barriers, interface energies and the effect of changing the face are unchecked.", "properties": {"electron barrier": {"bar": "missed, with an error in a change of 0.42 eV, against a bar of 0.40 and 1.50 for predicting no change, once two partly finished cases are counted", "least_change_taken_as_resolved": "0.45 eV"}}, "failed": {"a barrier's change between two contacts on one III–V crystal": "an error in a change of 0.22 eV, against a bar of 0.40 and 0.17 for predicting no change", "a barrier's change between two nitrides or other such compounds on Si or Ge": "an error in a change of 0.36 eV, against a bar of 0.40 and 0.26 for predicting no change"}}, "notes": ["arsenic's chemical potential is against its layers as r²SCAN relaxed them, which lie much further apart than in grey arsenic", "every interface is clean and at 0 K; the search lets the outer 3 to 4 Å of each crystal mix, which for a reactive metal can take up most or all of the contact, as that may be only 11 Å thick", "the search is short and can miss the lowest arrangement, and the barriers have no image lowering or band bending", "the k-mesh is shifted to leave out the zone's centre, so states at a band's very edge aren't sampled; a negative barrier means that the Fermi level lies in the band, and its size is rough", "VASP supplied the band edges' small steps from the k-mesh to the true extrema, and the spin–orbit shift", "the two mixed elements' chemical potentials differ as the energies of formation of AlAs and GaAs do, or as nearly as the contact allows", "AlGaAs₂ is an ordered crystal, which stands for the alloy with equal parts", "a parent compound's calculated gap is 0.2 to 0.4 eV too narrow, so this crystal's is probably narrower than the real alloy's"], "caution": "Some of these results are doubtful; see the notes after them.", "electron_barrier_eV": 1.35, "hole_barrier_eV": 0.39, "hse06_band_gap_eV": 1.74, "interface_energy_J_per_m2": 0.56, "interface_energy_with_no_reservoir_J_per_m2": 0.78, "values_are": "means over the cells", "cells_without_a_result": 0, "barrier_standard_error_eV": 0.07, "barrier_standard_error_is": "from the 0.14 eV by which such a contact's cells usually scatter", "chemical_potentials_against_the_elements_eV": {"Al": -0.79, "Ga": -0.45, "As": -0.45, "Cd": 0.0}, "cells": [{"contact_face": "(10-10)", "contact_strains_percent": [-1.8, -4.3], "area_angstrom2": 64.5, "formula": "Al16As36Cd40Ga16", "electron_barrier_eV": 1.37, "hole_barrier_eV": 0.37, "interface_energy_J_per_m2": 0.53, "rough_electron_barriers_at_the_semiconductors_upper_and_lower_faces_from_the_field_in_its_middle_eV": [1.31, 1.42], "k_mesh": [4, 4, 1], "largest_force_eV_per_angstrom": 0.05, "relaxation_settled": true, "thickest_mixed_layer_angstrom": 0.0, "contact_atoms": 40, "contact_atoms_over_3.6_angstrom_from_the_semiconductors": 32, "structure_from_the_learned_potential": {"lattice_angstrom": [[8.029, 0.0, 0.0], [0.0, 8.029, 0.0], [-0.741, -0.762, 38.505]], "species": ["Cd", "Cd", "Cd", "Cd", "Cd", "Cd", "Cd", "Cd", "Cd", "Cd", "Cd", "Cd", "As", "As", "As", "As", "Al", "Al", "Al", "Al", "As", "As", "As", "As", "Ga", "Ga", "Ga", "Ga", "As", "As", "As", "As", "Al", "Al", "Al", "Al", "As", "As", "As", "As", "Ga", "Ga", "Ga", "Ga", "As", "As", "As", "As", "Al", "Al", "Al", "Al", "As", "As", "As", "As", "Ga", "Ga", "Ga", "Ga", "As", "As", "As", "As", "Al", "Al", "Al", "Al", "As", "As", "As", "As", "Ga", "Ga", "Ga", "Ga", "As", "As", "As", "As", "Cd", "Cd", "Cd", "Cd", "Cd", "Cd", "Cd", "Cd", "Cd", "Cd", "Cd", "Cd", "Cd", "Cd", "Cd", "Cd", "Cd", "Cd", "Cd", "Cd", "Cd", "Cd", "Cd", "Cd", "Cd", "Cd", "Cd", "Cd"], "cartesian_positions_angstrom": [[5.901, 0.532, -15.252], [1.886, 4.546, -15.251], [3.456, 2.105, -15.192], [7.471, 6.12, -15.191], [0.544, 1.883, -15.22], [4.558, 5.897, -15.22], [6.131, 3.452, -15.13], [2.117, 7.466, -15.13], [0.009, 4.002, -12.948], [4.024, 8.017, -12.948], [8.036, -0.023, -12.956], [4.022, 3.991, -12.956], [6.03, 0.008, -11.337], [2.015, 4.023, -11.337], [2.012, 8.038, -11.328], [6.026, 4.023, -11.328], [6.02, 6.033, -9.937], [6.021, 2.014, -9.938], [2.005, 2.019, -9.938], [2.007, 6.029, -9.938], [4.013, 6.026, -8.516], [-0.001, 6.026, -8.517], [-0.001, 2.011, -8.515], [4.013, 2.012, -8.516], [4.016, 8.034, -7.097], [8.03, 4.019, -7.097], [4.017, 4.019, -7.097], [0.001, 8.033, -7.097], [6.024, 0.001, -5.662], [6.024, 4.015, -5.661], [2.009, 0.001, -5.663], [2.009, 4.015, -5.663], [6.022, 6.022, -4.256], [6.022, 2.007, -4.256], [2.007, 6.022, -4.256], [2.007, 2.007, -4.256], [0.0, 6.022, -2.844], [0.0, 2.007, -2.844], [4.015, 6.022, -2.844], [4.015, 2.007, -2.844], [0.0, 0.0, -1.422], [0.0, 4.015, -1.422], [4.015, 0.0, -1.422], [4.015, 4.015, -1.422], [6.022, 0.0, 0.0], [6.022, 4.015, 0.0], [2.007, 0.0, 0.0], [2.007, 4.015, 0.0], [6.022, 6.022, 1.411], [6.022, 2.007, 1.411], [2.007, 6.022, 1.411], [2.007, 2.007, 1.411], [0.0, 6.022, 2.822], [0.0, 2.007, 2.822], [4.015, 6.022, 2.822], [4.015, 2.007, 2.822], [0.0, 0.0, 4.245], [0.0, 4.015, 4.245], [4.015, 0.0, 4.245], [4.015, 4.015, 4.245], [6.023, -0.004, 5.667], [6.023, 4.01, 5.667], [2.008, -0.004, 5.668], [2.008, 4.011, 5.668], [2.006, 6.017, 7.086], [6.02, 6.017, 7.082], [2.006, 2.002, 7.085], [6.02, 2.002, 7.084], [4.015, 6.013, 8.492], [4.013, 1.997, 8.492], [8.025, 6.013, 8.491], [8.027, 1.999, 8.492], [4.014, 8.018, 9.931], [8.03, 4.004, 9.93], [4.012, 4.004, 9.928], [8.028, 8.019, 9.928], [2.005, -0.014, 11.336], [6.02, 4.002, 11.335], [2.006, 4.004, 11.341], [6.02, -0.01, 11.34], [6.038, 6.012, 12.948], [2.018, 6.007, 12.951], [2.023, 1.997, 12.949], [6.034, 1.992, 12.95], [6.584, 3.894, 15.138], [2.57, 7.909, 15.138], [4.137, 5.46, 15.207], [0.123, 1.444, 15.208], [3.912, 2.552, 15.191], [7.927, 6.566, 15.191], [5.483, 0.108, 15.244], [1.468, 4.123, 15.244], [5.874, 4.939, 17.888], [3.837, 6.906, 17.895], [7.852, 2.892, 17.895], [1.859, 0.924, 17.889], [6.944, 7.893, 17.899], [4.901, 1.836, 17.973], [0.886, 5.85, 17.973], [2.929, 3.878, 17.899], [5.354, 6.304, 20.604], [3.376, 8.337, 20.542], [7.391, 4.322, 20.542], [1.339, 2.289, 20.604], [6.344, 1.384, 20.605], [4.278, 3.345, 20.641], [8.293, 7.359, 20.641], [2.329, 5.399, 20.605]]}, "structure_relaxed_in_r2scan": {"lattice_angstrom": [[8.029, 0.0, 0.0], [0.0, 8.029, 0.0], [-1.079, -1.12, 38.848]], "species": ["Cd", "Cd", "Cd", "Cd", "Cd", "Cd", "Cd", "Cd", "Cd", "Cd", "Cd", "Cd", "As", "As", "As", "As", "Al", "Al", "Al", "Al", "As", "As", "As", "As", "Ga", "Ga", "Ga", "Ga", "As", "As", "As", "As", "Al", "Al", "Al", "Al", "As", "As", "As", "As", "Ga", "Ga", "Ga", "Ga", "As", "As", "As", "As", "Al", "Al", "Al", "Al", "As", "As", "As", "As", "Ga", "Ga", "Ga", "Ga", "As", "As", "As", "As", "Al", "Al", "Al", "Al", "As", "As", "As", "As", "Ga", "Ga", "Ga", "Ga", "As", "As", "As", "As", "Cd", "Cd", "Cd", "Cd", "Cd", "Cd", "Cd", "Cd", "Cd", "Cd", "Cd", "Cd", "Cd", "Cd", "Cd", "Cd", "Cd", "Cd", "Cd", "Cd", "Cd", "Cd", "Cd", "Cd", "Cd", "Cd", "Cd", "Cd"], "cartesian_positions_angstrom": [[5.869, 0.504, -15.182], [1.855, 4.519, -15.182], [3.417, 2.078, -15.193], [7.432, 6.092, -15.193], [0.514, 1.85, -15.281], [4.529, 5.864, -15.281], [6.091, 3.408, -15.079], [2.076, 7.422, -15.079], [0.008, 3.967, -12.93], [4.023, 7.982, -12.93], [8.017, -0.004, -12.941], [4.003, 4.01, -12.941], [6.022, 0.008, -11.339], [2.007, 4.023, -11.339], [2.005, 8.026, -11.351], [6.02, 4.011, -11.351], [6.029, 6.024, -9.956], [6.022, 2.012, -9.943], [2.014, 2.009, -9.956], [2.008, 6.027, -9.944], [4.02, 6.022, -8.525], [0.001, 6.023, -8.52], [0.006, 2.007, -8.525], [4.015, 2.008, -8.52], [4.018, 8.029, -7.1], [8.032, 4.014, -7.1], [4.015, 4.016, -7.099], [0.0, 8.031, -7.099], [6.023, 0.0, -5.674], [6.024, 4.014, -5.675], [2.009, -0.001, -5.675], [2.009, 4.015, -5.674], [6.022, 6.022, -4.256], [6.022, 2.007, -4.256], [2.007, 6.022, -4.256], [2.007, 2.007, -4.256], [0.0, 6.022, -2.844], [0.0, 2.007, -2.844], [4.015, 6.022, -2.844], [4.015, 2.007, -2.844], [0.0, 0.0, -1.422], [0.0, 4.015, -1.422], [4.015, 0.0, -1.422], [4.015, 4.015, -1.422], [6.022, 0.0, 0.0], [6.022, 4.015, 0.0], [2.007, 0.0, 0.0], [2.007, 4.015, 0.0], [6.022, 6.022, 1.411], [6.022, 2.007, 1.411], [2.007, 6.022, 1.411], [2.007, 2.007, 1.411], [0.0, 6.022, 2.822], [0.0, 2.007, 2.822], [4.015, 6.022, 2.822], [4.015, 2.007, 2.822], [0.0, 0.0, 4.245], [0.0, 4.015, 4.245], [4.015, 0.0, 4.245], [4.015, 4.015, 4.245], [6.022, 0.004, 5.662], [6.024, 4.018, 5.663], [2.009, 0.003, 5.663], [2.008, 4.019, 5.662], [2.014, 6.026, 7.077], [6.025, 6.027, 7.076], [2.01, 2.012, 7.076], [6.028, 2.011, 7.077], [4.021, 6.024, 8.493], [4.02, 2.014, 8.484], [8.035, 6.029, 8.484], [8.036, 2.009, 8.493], [4.016, 8.039, 9.908], [8.031, 4.025, 9.908], [4.018, 4.015, 9.92], [8.033, 8.03, 9.92], [2.018, 0.014, 11.316], [6.033, 4.029, 11.316], [2.006, 4.032, 11.307], [6.021, 0.018, 11.306], [6.058, 6.052, 12.895], [2.098, 6.031, 12.894], [2.043, 2.037, 12.895], [6.113, 2.016, 12.894], [6.69, 3.999, 15.006], [2.675, 8.013, 15.006], [4.214, 5.548, 15.244], [0.2, 1.534, 15.244], [4.013, 2.644, 15.098], [8.028, 6.659, 15.098], [5.573, 0.177, 15.138], [1.558, 4.191, 15.138], [5.93, 4.916, 18.03], [3.96, 6.96, 18.004], [7.975, 2.945, 18.004], [1.915, 0.901, 18.03], [7.0, 7.997, 17.938], [4.895, 1.874, 18.111], [0.88, 5.889, 18.111], [2.985, 3.982, 17.938], [5.151, 6.148, 20.852], [3.25, 8.247, 20.716], [7.264, 4.232, 20.716], [1.136, 2.133, 20.852], [6.196, 1.159, 20.801], [4.206, 3.196, 20.8], [8.221, 7.211, 20.8], [2.182, 5.174, 20.801]]}}, {"contact_face": "(0001)", "contact_strains_percent": [1.3, -2.5], "area_angstrom2": 112.8, "formula": "Al28As63Cd59Ga28", "electron_barrier_eV": 1.34, "hole_barrier_eV": 0.4, "interface_energy_J_per_m2": 0.61, "rough_electron_barriers_at_the_semiconductors_upper_and_lower_faces_from_the_field_in_its_middle_eV": [1.27, 1.4], "k_mesh": [4, 2, 1], "largest_force_eV_per_angstrom": 0.065, "relaxation_settled": true, "thickest_mixed_layer_angstrom": 0.0, "contact_atoms": 59, "contact_atoms_over_3.6_angstrom_from_the_semiconductors": 45, "structure_from_the_learned_potential": {"lattice_angstrom": [[4.015, 8.029, 0.0], [-12.044, 4.015, 0.0], [2.379, -3.878, 36.575]], "species": ["Cd", "Cd", "Cd", "Cd", "Cd", "Cd", "Cd", "Cd", "Cd", "Cd", "Cd", "Cd", "Cd", "Cd", "Cd", "Cd", "Cd", "Cd", "Cd", "Cd", "Cd", "Cd", "As", "As", "As", "As", "As", "As", "As", "Al", "Al", "Al", "Al", "Al", "Al", "Al", "As", "As", "As", "As", "As", "As", "As", "Ga", "Ga", "Ga", "Ga", "Ga", "Ga", "Ga", "As", "As", "As", "As", "As", "As", "As", "Al", "Al", "Al", "Al", "Al", "Al", "Al", "As", "As", "As", "As", "As", "As", "As", "Ga", "Ga", "Ga", "Ga", "Ga", "Ga", "Ga", "As", "As", "As", "As", "As", "As", "As", "Al", "Al", "Al", "Al", "Al", "Al", "Al", "As", "As", "As", "As", "As", "As", "As", "Ga", "Ga", "Ga", "Ga", "Ga", "Ga", "Ga", "As", "As", "As", "As", "As", "As", "As", "Al", "Al", "Al", "Al", "Al", "Al", "Al", "As", "As", "As", "As", "As", "As", "As", "Ga", "Ga", "Ga", "Ga", "Ga", "Ga", "Ga", "As", "As", "As", "As", "As", "As", "As", "Cd", "Cd", "Cd", "Cd", "Cd", "Cd", "Cd", "Cd", "Cd", "Cd", "Cd", "Cd", "Cd", "Cd", "Cd", "Cd", "Cd", "Cd", "Cd", "Cd", "Cd", "Cd", "Cd", "Cd", "Cd", "Cd", "Cd", "Cd", "Cd", "Cd", "Cd", "Cd", "Cd", "Cd", "Cd", "Cd", "Cd"], "cartesian_positions_angstrom": [[3.596, 8.222, -15.838], [0.706, 7.912, -15.785], [-8.19, 7.108, -15.652], [-3.549, 4.989, -15.675], [-0.65, 5.268, -15.489], [-5.256, 7.363, -15.41], [0.938, 2.832, -15.468], [-9.512, 4.454, -15.444], [-6.497, 4.732, -15.338], [-3.871, 10.062, -15.301], [-4.917, 2.27, -15.273], [-2.255, 7.626, -15.243], [-6.824, 9.844, -15.19], [2.267, 5.572, -15.031], [-1.975, 2.529, -14.992], [-0.033, 8.146, -12.998], [-7.99, 11.804, -13.001], [-8.024, 3.891, -12.906], [-4.006, 3.865, -12.939], [-8.031, 8.232, -12.921], [-3.987, 8.216, -12.866], [-0.01, 3.933, -12.887], [2.014, 8.035, -11.423], [-6.026, 8.043, -11.335], [-6.007, 4.02, -11.332], [2.013, 4.007, -11.322], [-10.048, 4.008, -11.34], [-1.97, 8.052, -11.302], [-2.025, 4.04, -11.312], [1.982, 6.048, -9.969], [-6.023, 6.031, -9.946], [-1.994, 1.997, -9.968], [-10.031, 6.012, -9.94], [-6.024, 10.044, -9.929], [-2.013, 6.044, -9.922], [-6.01, 2.029, -9.917], [-8.049, 10.048, -8.534], [-3.994, 2.008, -8.52], [0.0, 2.003, -8.528], [-8.027, 6.02, -8.52], [-4.023, 6.034, -8.514], [-0.002, 6.031, -8.517], [-4.014, 10.044, -8.512], [-8.036, 8.038, -7.108], [-4.004, 4.017, -7.1], [0.004, 4.014, -7.104], [-8.029, 12.044, -7.099], [0.003, 8.036, -7.092], [-8.025, 4.018, -7.09], [-4.018, 8.038, -7.089], [-10.036, 4.015, -5.662], [2.008, 4.014, -5.665], [-6.013, 4.014, -5.664], [-6.03, 8.031, -5.665], [2.011, 8.03, -5.66], [-2.0, 4.016, -5.664], [-2.007, 8.03, -5.661], [-6.022, 10.037, -4.256], [-10.037, 6.022, -4.256], [-6.022, 2.007, -4.256], [-6.022, 6.022, -4.256], [2.007, 6.022, -4.256], [-2.007, 2.007, -4.256], [-2.007, 6.022, -4.256], [-4.015, 10.037, -2.844], [-8.029, 6.022, -2.844], [-4.015, 2.007, -2.844], [-4.015, 6.022, -2.844], [-8.029, 10.037, -2.844], [0.0, 2.007, -2.844], [0.0, 6.022, -2.844], [-8.029, 4.015, -1.422], [-8.029, 8.029, -1.422], [-4.015, 4.015, -1.422], [-4.015, 8.029, -1.422], [0.0, 0.0, -1.422], [0.0, 4.015, -1.422], [0.0, 8.029, -1.422], [-10.037, 4.015, 0.0], [2.007, 4.015, 0.0], [-6.022, 4.015, 0.0], [-6.022, 8.029, 0.0], [2.007, 8.029, 0.0], [-2.007, 4.015, 0.0], [-2.007, 8.029, 0.0], [-6.022, 10.037, 1.411], [-10.037, 6.022, 1.411], [-6.022, 2.007, 1.411], [-6.022, 6.022, 1.411], [2.007, 6.022, 1.411], [-2.007, 2.007, 1.411], [-2.007, 6.022, 1.411], [-4.015, 10.037, 2.822], [-8.029, 6.022, 2.822], [-4.015, 2.007, 2.822], [-4.015, 6.022, 2.822], [-8.029, 10.037, 2.822], [0.0, 2.007, 2.822], [0.0, 6.022, 2.822], [-8.029, 4.015, 4.245], [-8.029, 8.029, 4.245], [-4.015, 4.015, 4.245], [-4.015, 8.029, 4.245], [0.0, 0.0, 4.245], [0.0, 4.015, 4.245], [0.0, 8.029, 4.245], [-10.037, 4.007, 5.671], [2.005, 4.014, 5.668], [-6.022, 4.009, 5.673], [-6.02, 8.023, 5.668], [2.01, 8.026, 5.669], [-2.007, 4.016, 5.671], [-2.008, 8.027, 5.67], [-2.005, 2.006, 7.08], [-10.046, 6.02, 7.077], [-6.019, 6.019, 7.086], [-2.013, 10.03, 7.089], [-2.005, 6.023, 7.089], [-6.029, 10.026, 7.087], [2.003, 6.02, 7.088], [-4.012, 1.987, 8.491], [-8.036, 6.026, 8.481], [-0.003, 2.007, 8.49], [-4.012, 6.01, 8.501], [-4.023, 10.02, 8.5], [-0.0, 6.042, 8.504], [-8.035, 10.005, 8.499], [3.996, 8.009, 9.906], [-4.0, 3.986, 9.921], [-8.04, 4.021, 9.903], [0.019, 4.028, 9.918], [-4.012, 8.012, 9.947], [0.002, 8.04, 9.976], [-8.028, 8.001, 9.962], [-6.029, 3.993, 11.296], [-10.055, 4.048, 11.297], [-1.986, 3.976, 11.321], [2.027, 8.021, 11.37], [1.999, 4.019, 11.372], [-2.018, 8.027, 11.385], [-6.012, 8.003, 11.374], [-6.115, 10.082, 12.864], [-1.911, 5.965, 12.908], [-1.717, 2.01, 12.948], [-10.318, 6.009, 12.931], [-2.181, 10.056, 12.944], [-5.938, 5.967, 12.928], [2.063, 6.018, 12.984], [-7.448, 3.924, 15.051], [-7.779, 8.917, 15.014], [-0.183, 7.203, 15.04], [-4.472, 4.19, 15.052], [0.038, 2.05, 15.32], [-3.156, 6.888, 15.463], [-10.378, 3.664, 15.4], [-4.747, 9.268, 15.377], [-1.562, 4.47, 15.512], [2.745, 7.409, 15.543], [1.342, 4.72, 15.617], [-2.933, 1.783, 15.628], [-9.005, 6.31, 15.585], [-6.086, 6.601, 15.705], [-1.807, 9.567, 15.744], [-7.558, 7.323, 18.209], [-6.196, 10.022, 18.141], [2.913, 5.75, 18.261], [-0.031, 5.446, 18.53], [-8.861, 4.636, 18.349], [0.228, 0.355, 18.238], [1.265, 8.101, 18.374], [-1.638, 7.815, 18.283], [-4.571, 7.577, 18.229], [1.531, 3.016, 18.243], [-1.377, 2.787, 18.22], [-4.311, 2.52, 18.286], [-3.262, 10.275, 18.282], [-2.979, 5.19, 18.451], [-5.923, 4.918, 18.303]]}, "structure_relaxed_in_r2scan": {"lattice_angstrom": [[4.015, 8.029, 0.0], [-12.044, 4.015, 0.0], [2.339, -3.793, 36.393]], "species": ["Cd", "Cd", "Cd", "Cd", "Cd", "Cd", "Cd", "Cd", "Cd", "Cd", "Cd", "Cd", "Cd", "Cd", "Cd", "Cd", "Cd", "Cd", "Cd", "Cd", "Cd", "Cd", "As", "As", "As", "As", "As", "As", "As", "Al", "Al", "Al", "Al", "Al", "Al", "Al", "As", "As", "As", "As", "As", "As", "As", "Ga", "Ga", "Ga", "Ga", "Ga", "Ga", "Ga", "As", "As", "As", "As", "As", "As", "As", "Al", "Al", "Al", "Al", "Al", "Al", "Al", "As", "As", "As", "As", "As", "As", "As", "Ga", "Ga", "Ga", "Ga", "Ga", "Ga", "Ga", "As", "As", "As", "As", "As", "As", "As", "Al", "Al", "Al", "Al", "Al", "Al", "Al", "As", "As", "As", "As", "As", "As", "As", "Ga", "Ga", "Ga", "Ga", "Ga", "Ga", "Ga", "As", "As", "As", "As", "As", "As", "As", "Al", "Al", "Al", "Al", "Al", "Al", "Al", "As", "As", "As", "As", "As", "As", "As", "Ga", "Ga", "Ga", "Ga", "Ga", "Ga", "Ga", "As", "As", "As", "As", "As", "As", "As", "Cd", "Cd", "Cd", "Cd", "Cd", "Cd", "Cd", "Cd", "Cd", "Cd", "Cd", "Cd", "Cd", "Cd", "Cd", "Cd", "Cd", "Cd", "Cd", "Cd", "Cd", "Cd", "Cd", "Cd", "Cd", "Cd", "Cd", "Cd", "Cd", "Cd", "Cd", "Cd", "Cd", "Cd", "Cd", "Cd", "Cd"], "cartesian_positions_angstrom": [[3.576, 8.238, -15.739], [0.694, 7.909, -15.712], [-8.195, 7.087, -15.55], [-3.541, 5.006, -15.604], [-0.639, 5.26, -15.525], [-5.247, 7.373, -15.432], [0.917, 2.822, -15.496], [-9.522, 4.464, -15.442], [-6.495, 4.744, -15.306], [-3.872, 10.061, -15.286], [-4.91, 2.272, -15.332], [-2.24, 7.631, -15.18], [-6.831, 9.848, -15.191], [2.259, 5.56, -15.019], [-1.985, 2.544, -14.935], [-0.038, 8.183, -12.957], [-7.98, 11.704, -12.947], [-8.044, 3.96, -12.914], [-4.029, 3.802, -12.929], [-8.018, 8.321, -12.892], [-4.007, 8.204, -12.868], [0.013, 3.941, -12.913], [2.016, 8.03, -11.411], [-6.024, 8.036, -11.321], [-6.023, 4.012, -11.339], [2.015, 4.009, -11.329], [-10.037, 4.0, -11.318], [-1.989, 8.043, -11.303], [-2.014, 4.018, -11.347], [1.979, 6.042, -9.966], [-6.023, 6.018, -9.945], [-1.983, 1.993, -9.97], [-10.025, 6.014, -9.941], [-6.007, 10.034, -9.916], [-2.015, 6.022, -9.939], [-6.024, 2.022, -9.92], [-8.045, 10.044, -8.531], [-3.994, 2.006, -8.529], [0.008, 2.006, -8.523], [-8.024, 6.018, -8.513], [-4.02, 6.022, -8.516], [-0.006, 6.024, -8.518], [-4.009, 10.037, -8.492], [-8.035, 8.037, -7.104], [-4.005, 4.01, -7.1], [0.002, 4.013, -7.101], [-8.03, 12.042, -7.1], [0.001, 8.033, -7.099], [-8.025, 4.018, -7.083], [-4.013, 8.026, -7.086], [-10.039, 4.015, -5.67], [2.007, 4.014, -5.672], [-6.013, 4.014, -5.67], [-6.028, 8.03, -5.672], [2.008, 8.03, -5.671], [-2.003, 4.015, -5.671], [-2.004, 8.029, -5.668], [-6.022, 10.037, -4.256], [-10.037, 6.022, -4.256], [-6.022, 2.007, -4.256], [-6.022, 6.022, -4.256], [2.007, 6.022, -4.256], [-2.007, 2.007, -4.256], [-2.007, 6.022, -4.256], [-4.015, 10.037, -2.844], [-8.029, 6.022, -2.844], [-4.015, 2.007, -2.844], [-4.015, 6.022, -2.844], [-8.029, 10.037, -2.844], [0.0, 2.007, -2.844], [0.0, 6.022, -2.844], [-8.029, 4.015, -1.422], [-8.029, 8.029, -1.422], [-4.015, 4.015, -1.422], [-4.015, 8.029, -1.422], [0.0, 0.0, -1.422], [0.0, 4.015, -1.422], [0.0, 8.029, -1.422], [-10.037, 4.015, 0.0], [2.007, 4.015, 0.0], [-6.022, 4.015, 0.0], [-6.022, 8.029, 0.0], [2.007, 8.029, 0.0], [-2.007, 4.015, 0.0], [-2.007, 8.029, 0.0], [-6.022, 10.037, 1.411], [-10.037, 6.022, 1.411], [-6.022, 2.007, 1.411], [-6.022, 6.022, 1.411], [2.007, 6.022, 1.411], [-2.007, 2.007, 1.411], [-2.007, 6.022, 1.411], [-4.015, 10.037, 2.822], [-8.029, 6.022, 2.822], [-4.015, 2.007, 2.822], [-4.015, 6.022, 2.822], [-8.029, 10.037, 2.822], [0.0, 2.007, 2.822], [0.0, 6.022, 2.822], [-8.029, 4.015, 4.245], [-8.029, 8.029, 4.245], [-4.015, 4.015, 4.245], [-4.015, 8.029, 4.245], [0.0, 0.0, 4.245], [0.0, 4.015, 4.245], [0.0, 8.029, 4.245], [-10.037, 4.007, 5.673], [2.002, 4.013, 5.668], [-6.022, 4.009, 5.675], [-6.022, 8.024, 5.667], [2.01, 8.026, 5.668], [-2.009, 4.015, 5.674], [-2.009, 8.026, 5.668], [-2.005, 2.002, 7.087], [-10.052, 6.02, 7.084], [-6.023, 6.02, 7.088], [-2.01, 10.026, 7.092], [-2.008, 6.024, 7.093], [-6.029, 10.024, 7.09], [2.001, 6.02, 7.088], [-4.012, 1.978, 8.508], [-8.04, 6.034, 8.492], [-0.006, 2.004, 8.512], [-4.018, 6.018, 8.512], [-4.021, 10.015, 8.509], [-0.002, 6.044, 8.512], [-8.039, 10.009, 8.505], [3.983, 8.001, 9.925], [-4.004, 3.989, 9.914], [-8.051, 4.021, 9.896], [0.012, 4.036, 9.926], [-4.02, 8.014, 9.962], [-0.002, 8.03, 9.992], [-8.042, 8.013, 9.966], [-6.037, 3.982, 11.267], [-10.055, 4.023, 11.292], [-1.999, 3.988, 11.309], [2.017, 8.007, 11.392], [1.991, 4.024, 11.37], [-2.024, 8.023, 11.397], [-6.03, 8.012, 11.378], [-6.07, 10.076, 12.901], [-1.936, 5.96, 12.929], [-1.724, 2.025, 12.946], [-10.282, 5.995, 12.925], [-2.199, 10.072, 12.934], [-5.96, 5.944, 12.901], [2.082, 5.997, 13.02], [-7.425, 3.91, 15.041], [-7.754, 8.915, 15.06], [-0.175, 7.164, 15.073], [-4.481, 4.154, 15.111], [0.056, 2.038, 15.329], [-3.124, 6.857, 15.546], [-10.347, 3.666, 15.4], [-4.72, 9.242, 15.417], [-1.56, 4.429, 15.498], [2.761, 7.401, 15.553], [1.362, 4.703, 15.663], [-2.915, 1.741, 15.627], [-8.985, 6.304, 15.572], [-6.051, 6.598, 15.677], [-1.785, 9.519, 15.705], [-7.557, 7.347, 18.179], [-6.204, 10.036, 18.028], [2.9, 5.768, 18.179], [-0.052, 5.486, 18.386], [-8.877, 4.663, 18.245], [0.222, 0.383, 18.186], [1.265, 8.141, 18.335], [-1.643, 7.878, 18.301], [-4.58, 7.597, 18.253], [1.52, 3.047, 18.189], [-1.392, 2.816, 18.155], [-4.34, 2.555, 18.196], [-3.273, 10.312, 18.166], [-2.981, 5.217, 18.32], [-5.938, 4.953, 18.28]]}}, {"contact_face": "(0001)", "contact_strains_percent": [6.5, -0.6], "area_angstrom2": 96.7, "formula": "Al24As54Cd60Ga24", "electron_barrier_eV": 1.36, "hole_barrier_eV": 0.38, "interface_energy_J_per_m2": 0.56, "rough_electron_barriers_at_the_semiconductors_upper_and_lower_faces_from_the_field_in_its_middle_eV": [1.3, 1.43], "k_mesh": [4, 4, 1], "largest_force_eV_per_angstrom": 0.072, "relaxation_settled": true, "thickest_mixed_layer_angstrom": 0.0, "contact_atoms": 60, "contact_atoms_over_3.6_angstrom_from_the_semiconductors": 48, "structure_from_the_learned_potential": {"lattice_angstrom": [[4.015, 8.029, 0.0], [-8.029, 8.029, 0.0], [-0.782, 2.288, 38.713]], "species": ["Cd", "Cd", "Cd", "Cd", "Cd", "Cd", "Cd", "Cd", "Cd", "Cd", "Cd", "Cd", "Cd", "Cd", "Cd", "Cd", "Cd", "Cd", "As", "As", "As", "As", "As", "As", "Al", "Al", "Al", "Al", "Al", "Al", "As", "As", "As", "As", "As", "As", "Ga", "Ga", "Ga", "Ga", "Ga", "Ga", "As", "As", "As", "As", "As", "As", "Al", "Al", "Al", "Al", "Al", "Al", "As", "As", "As", "As", "As", "As", "Ga", "Ga", "Ga", "Ga", "Ga", "Ga", "As", "As", "As", "As", "As", "As", "Al", "Al", "Al", "Al", "Al", "Al", "As", "As", "As", "As", "As", "As", "Ga", "Ga", "Ga", "Ga", "Ga", "Ga", "As", "As", "As", "As", "As", "As", "Al", "Al", "Al", "Al", "Al", "Al", "As", "As", "As", "As", "As", "As", "Ga", "Ga", "Ga", "Ga", "Ga", "Ga", "As", "As", "As", "As", "As", "As", "Cd", "Cd", "Cd", "Cd", "Cd", "Cd", "Cd", "Cd", "Cd", "Cd", "Cd", "Cd", "Cd", "Cd", "Cd", "Cd", "Cd", "Cd", "Cd", "Cd", "Cd", "Cd", "Cd", "Cd", "Cd", "Cd", "Cd", "Cd", "Cd", "Cd", "Cd", "Cd", "Cd", "Cd", "Cd", "Cd", "Cd", "Cd", "Cd", "Cd", "Cd", "Cd"], "cartesian_positions_angstrom": [[-4.073, 7.179, -15.597], [-4.519, 12.761, -15.59], [0.584, 4.716, -15.587], [-7.027, 7.3, -15.478], [-1.11, 7.266, -15.4], [0.185, 9.996, -15.277], [-2.421, 4.632, -15.337], [-1.568, 12.662, -15.286], [-0.798, 2.004, -15.191], [-2.82, 9.935, -15.204], [1.963, 7.278, -15.068], [-5.815, 10.04, -15.05], [-0.035, 0.14, -12.917], [-3.974, 11.797, -12.952], [0.029, 11.913, -12.934], [0.025, 8.159, -12.891], [-4.022, 8.265, -12.952], [-0.01, 3.8, -12.92], [-6.001, 12.048, -11.365], [-6.027, 8.046, -11.353], [-2.018, 8.048, -11.345], [-1.988, 12.029, -11.337], [-2.001, 4.013, -11.312], [2.008, 8.057, -11.273], [-6.026, 6.028, -9.966], [2.011, 6.013, -9.943], [-2.013, 6.039, -9.95], [-6.026, 10.053, -9.945], [-2.001, 10.037, -9.926], [-2.013, 2.034, -9.891], [-4.009, 14.053, -8.522], [-0.001, 6.024, -8.524], [-4.024, 6.027, -8.527], [-4.019, 10.04, -8.518], [0.01, 2.018, -8.504], [-0.008, 10.041, -8.491], [-4.012, 12.046, -7.1], [-4.015, 8.033, -7.103], [-4.01, 16.062, -7.099], [-4.018, 4.026, -7.092], [0.0, 4.023, -7.092], [0.003, 8.026, -7.092], [-2.008, 12.047, -5.659], [-6.018, 8.028, -5.663], [2.011, 4.018, -5.662], [2.012, 8.026, -5.661], [-2.009, 4.018, -5.659], [-2.008, 8.027, -5.662], [-2.007, 10.037, -4.256], [-6.022, 6.022, -4.256], [-6.022, 10.037, -4.256], [2.007, 6.022, -4.256], [2.007, 10.037, -4.256], [-2.007, 6.022, -4.256], [0.0, 10.037, -2.844], [-4.015, 6.022, -2.844], [-4.015, 10.037, -2.844], [-4.015, 14.051, -2.844], [0.0, 2.007, -2.844], [0.0, 6.022, -2.844], [0.0, 12.044, -1.422], [-4.015, 8.029, -1.422], [-4.015, 12.044, -1.422], [0.0, 0.0, -1.422], [0.0, 4.015, -1.422], [0.0, 8.029, -1.422], [-2.007, 12.044, 0.0], [-6.022, 8.029, 0.0], [2.007, 4.015, 0.0], [2.007, 8.029, 0.0], [-2.007, 4.015, 0.0], [-2.007, 8.029, 0.0], [-2.007, 10.037, 1.411], [-6.022, 6.022, 1.411], [-6.022, 10.037, 1.411], [2.007, 6.022, 1.411], [2.007, 10.037, 1.411], [-2.007, 6.022, 1.411], [0.0, 10.037, 2.822], [-4.015, 6.022, 2.822], [-4.015, 10.037, 2.822], [-4.015, 14.051, 2.822], [0.0, 2.007, 2.822], [0.0, 6.022, 2.822], [0.0, 12.044, 4.245], [-4.015, 8.029, 4.245], [-4.015, 12.044, 4.245], [0.0, 0.0, 4.245], [0.0, 4.015, 4.245], [0.0, 8.029, 4.245], [-2.005, 12.041, 5.669], [-6.024, 8.024, 5.666], [2.008, 4.019, 5.666], [2.01, 8.025, 5.669], [-2.009, 4.013, 5.671], [-2.006, 8.018, 5.663], [-6.035, 10.037, 7.071], [-1.999, 10.023, 7.074], [2.006, 10.032, 7.085], [-2.011, 14.048, 7.088], [-2.016, 6.019, 7.091], [2.014, 6.02, 7.091], [-4.019, 10.019, 8.456], [-0.003, 2.027, 8.492], [-0.001, 6.02, 8.492], [-0.001, 9.999, 8.494], [-4.024, 6.015, 8.501], [-4.012, 14.048, 8.504], [-4.011, 12.001, 9.903], [-0.002, 12.011, 9.908], [0.001, 0.023, 9.921], [-4.021, 8.042, 9.925], [-0.004, 4.034, 9.949], [0.01, 7.996, 9.964], [-2.007, 11.984, 11.315], [-6.0, 12.057, 11.325], [-2.033, 4.003, 11.339], [-2.024, 8.005, 11.342], [-6.031, 8.058, 11.341], [2.035, 8.032, 11.367], [-2.092, 14.022, 12.852], [-2.297, 6.003, 12.941], [2.385, 6.013, 12.929], [-6.111, 10.063, 12.942], [-1.925, 10.007, 12.952], [-1.994, 2.015, 12.972], [-0.02, 3.43, 14.995], [-0.185, 8.667, 15.023], [-4.501, 6.157, 15.245], [-3.708, 14.125, 15.266], [-3.26, 8.832, 15.329], [-3.042, 3.45, 15.346], [-5.018, 11.454, 15.304], [-1.997, 11.604, 15.376], [2.791, 8.7, 15.451], [-6.264, 8.686, 15.49], [1.304, 6.037, 15.596], [-1.582, 6.082, 15.67], [-3.568, 12.29, 17.977], [-1.888, 9.628, 17.989], [-0.204, 6.971, 18.12], [1.443, 4.221, 18.06], [-4.895, 9.642, 18.041], [-3.254, 6.948, 18.046], [-1.549, 4.194, 18.106], [0.101, 1.631, 18.012], [-6.221, 6.9, 18.0], [-0.535, 12.28, 18.028], [1.077, 9.628, 17.975], [2.837, 6.93, 18.07], [-3.578, 14.039, 20.692], [-1.939, 11.406, 20.732], [-0.271, 8.786, 20.637], [1.428, 6.032, 20.647], [-4.946, 11.425, 20.686], [-3.274, 8.702, 20.617], [-1.623, 6.017, 20.66], [0.086, 3.422, 20.79], [-6.317, 8.704, 20.593], [-4.613, 6.02, 20.692], [-2.93, 3.357, 20.904], [2.715, 8.793, 20.61]]}, "structure_relaxed_in_r2scan": {"lattice_angstrom": [[4.015, 8.029, 0.0], [-8.029, 8.029, 0.0], [-0.773, 2.278, 38.537]], "species": ["Cd", "Cd", "Cd", "Cd", "Cd", "Cd", "Cd", "Cd", "Cd", "Cd", "Cd", "Cd", "Cd", "Cd", "Cd", "Cd", "Cd", "Cd", "As", "As", "As", "As", "As", "As", "Al", "Al", "Al", "Al", "Al", "Al", "As", "As", "As", "As", "As", "As", "Ga", "Ga", "Ga", "Ga", "Ga", "Ga", "As", "As", "As", "As", "As", "As", "Al", "Al", "Al", "Al", "Al", "Al", "As", "As", "As", "As", "As", "As", "Ga", "Ga", "Ga", "Ga", "Ga", "Ga", "As", "As", "As", "As", "As", "As", "Al", "Al", "Al", "Al", "Al", "Al", "As", "As", "As", "As", "As", "As", "Ga", "Ga", "Ga", "Ga", "Ga", "Ga", "As", "As", "As", "As", "As", "As", "Al", "Al", "Al", "Al", "Al", "Al", "As", "As", "As", "As", "As", "As", "Ga", "Ga", "Ga", "Ga", "Ga", "Ga", "As", "As", "As", "As", "As", "As", "Cd", "Cd", "Cd", "Cd", "Cd", "Cd", "Cd", "Cd", "Cd", "Cd", "Cd", "Cd", "Cd", "Cd", "Cd", "Cd", "Cd", "Cd", "Cd", "Cd", "Cd", "Cd", "Cd", "Cd", "Cd", "Cd", "Cd", "Cd", "Cd", "Cd", "Cd", "Cd", "Cd", "Cd", "Cd", "Cd", "Cd", "Cd", "Cd", "Cd", "Cd", "Cd"], "cartesian_positions_angstrom": [[-4.073, 7.165, -15.537], [-4.516, 12.802, -15.525], [0.58, 4.747, -15.513], [-7.044, 7.298, -15.502], [-1.112, 7.26, -15.404], [0.187, 9.989, -15.259], [-2.427, 4.636, -15.317], [-1.566, 12.679, -15.275], [-0.792, 2.005, -15.207], [-2.831, 9.935, -15.23], [1.948, 7.321, -15.128], [-5.842, 10.063, -14.989], [-0.027, 0.151, -12.95], [-3.973, 11.694, -12.958], [0.027, 11.895, -12.942], [0.019, 8.156, -12.901], [-4.022, 8.383, -12.951], [-0.018, 3.704, -12.906], [-5.999, 12.038, -11.363], [-6.025, 8.041, -11.355], [-2.024, 8.039, -11.341], [-1.99, 12.019, -11.337], [-2.007, 4.002, -11.303], [2.016, 8.046, -11.29], [-6.02, 6.023, -9.97], [2.013, 6.006, -9.949], [-2.013, 6.031, -9.947], [-6.029, 10.045, -9.937], [-1.988, 10.026, -9.919], [-2.016, 2.017, -9.892], [-4.007, 14.048, -8.527], [0.001, 6.021, -8.523], [-4.021, 6.023, -8.524], [-4.014, 10.035, -8.516], [0.006, 2.011, -8.499], [-0.003, 10.033, -8.48], [-4.012, 12.042, -7.1], [-4.017, 8.029, -7.098], [-4.011, 16.054, -7.097], [-4.018, 4.024, -7.088], [0.001, 4.02, -7.09], [0.002, 8.018, -7.084], [-2.01, 12.046, -5.668], [-6.021, 8.028, -5.67], [2.011, 4.017, -5.67], [2.013, 8.026, -5.668], [-2.007, 4.018, -5.668], [-2.01, 8.026, -5.67], [-2.007, 10.037, -4.256], [-6.022, 6.022, -4.256], [-6.022, 10.037, -4.256], [2.007, 6.022, -4.256], [2.007, 10.037, -4.256], [-2.007, 6.022, -4.256], [0.0, 10.037, -2.844], [-4.015, 6.022, -2.844], [-4.015, 10.037, -2.844], [-4.015, 14.051, -2.844], [0.0, 2.007, -2.844], [0.0, 6.022, -2.844], [0.0, 12.044, -1.422], [-4.015, 8.029, -1.422], [-4.015, 12.044, -1.422], [0.0, 0.0, -1.422], [0.0, 4.015, -1.422], [0.0, 8.029, -1.422], [-2.007, 12.044, 0.0], [-6.022, 8.029, 0.0], [2.007, 4.015, 0.0], [2.007, 8.029, 0.0], [-2.007, 4.015, 0.0], [-2.007, 8.029, 0.0], [-2.007, 10.037, 1.411], [-6.022, 6.022, 1.411], [-6.022, 10.037, 1.411], [2.007, 6.022, 1.411], [2.007, 10.037, 1.411], [-2.007, 6.022, 1.411], [0.0, 10.037, 2.822], [-4.015, 6.022, 2.822], [-4.015, 10.037, 2.822], [-4.015, 14.051, 2.822], [0.0, 2.007, 2.822], [0.0, 6.022, 2.822], [0.0, 12.044, 4.245], [-4.015, 8.029, 4.245], [-4.015, 12.044, 4.245], [0.0, 0.0, 4.245], [0.0, 4.015, 4.245], [0.0, 8.029, 4.245], [-2.005, 12.045, 5.671], [-6.024, 8.026, 5.669], [2.008, 4.022, 5.666], [2.009, 8.028, 5.672], [-2.009, 4.015, 5.672], [-2.008, 8.021, 5.665], [-6.03, 10.041, 7.074], [-1.999, 10.028, 7.076], [2.007, 10.036, 7.089], [-2.008, 14.051, 7.096], [-2.013, 6.021, 7.095], [2.016, 6.022, 7.097], [-4.015, 10.032, 8.469], [0.002, 2.037, 8.502], [0.001, 6.024, 8.511], [-0.001, 10.004, 8.505], [-4.017, 6.019, 8.52], [-4.009, 14.056, 8.522], [-4.015, 12.012, 9.922], [-0.005, 12.01, 9.923], [0.007, 0.038, 9.929], [-4.009, 8.055, 9.93], [-0.006, 4.036, 9.962], [0.018, 8.007, 9.971], [-2.009, 11.986, 11.33], [-6.006, 12.078, 11.341], [-2.037, 3.991, 11.351], [-2.013, 8.014, 11.35], [-6.018, 8.072, 11.333], [2.042, 8.052, 11.366], [-2.143, 14.044, 12.875], [-2.423, 6.003, 12.929], [2.41, 6.041, 12.964], [-6.116, 10.075, 12.954], [-1.97, 10.004, 12.988], [-2.051, 2.014, 13.02], [0.018, 3.407, 15.062], [-0.156, 8.679, 15.089], [-4.491, 6.12, 15.29], [-3.685, 14.107, 15.333], [-3.253, 8.812, 15.38], [-3.023, 3.455, 15.392], [-4.991, 11.45, 15.329], [-2.0, 11.586, 15.392], [2.821, 8.679, 15.462], [-6.256, 8.668, 15.459], [1.31, 6.041, 15.62], [-1.559, 6.094, 15.645], [-3.563, 12.297, 17.991], [-1.863, 9.627, 17.975], [-0.209, 6.975, 18.116], [1.442, 4.221, 18.025], [-4.892, 9.641, 17.99], [-3.246, 6.96, 18.032], [-1.553, 4.216, 18.074], [0.117, 1.625, 17.991], [-6.227, 6.917, 17.988], [-0.539, 12.287, 17.99], [1.109, 9.616, 17.963], [2.82, 6.925, 18.044], [-3.606, 14.036, 20.633], [-1.937, 11.41, 20.643], [-0.253, 8.77, 20.563], [1.42, 6.012, 20.614], [-4.96, 11.416, 20.618], [-3.269, 8.701, 20.53], [-1.619, 6.034, 20.612], [0.074, 3.417, 20.702], [-6.287, 8.69, 20.516], [-4.623, 6.024, 20.604], [-2.94, 3.377, 20.757], [2.732, 8.758, 20.508]]}}, {"contact_face": "(0001)", "contact_strains_percent": [4.7, -6.7], "area_angstrom2": 96.7, "formula": "Al24As54Cd50Ga24", "electron_barrier_eV": 1.33, "hole_barrier_eV": 0.41, "interface_energy_J_per_m2": 0.54, "rough_electron_barriers_at_the_semiconductors_upper_and_lower_faces_from_the_field_in_its_middle_eV": [1.19, 1.47], "k_mesh": [4, 2, 1], "largest_force_eV_per_angstrom": 0.078, "relaxation_settled": true, "thickest_mixed_layer_angstrom": 0.0, "contact_atoms": 50, "contact_atoms_over_3.6_angstrom_from_the_semiconductors": 37, "structure_from_the_learned_potential": {"lattice_angstrom": [[-8.029, 0.0, 0.0], [-4.015, -12.044, 0.0], [2.154, 0.359, 36.217]], "species": ["Cd", "Cd", "Cd", "Cd", "Cd", "Cd", "Cd", "Cd", "Cd", "Cd", "Cd", "Cd", "Cd", "Cd", "Cd", "Cd", "Cd", "Cd", "As", "As", "As", "As", "As", "As", "Al", "Al", "Al", "Al", "Al", "Al", "As", "As", "As", "As", "As", "As", "Ga", "Ga", "Ga", "Ga", "Ga", "Ga", "As", "As", "As", "As", "As", "As", "Al", "Al", "Al", "Al", "Al", "Al", "As", "As", "As", "As", "As", "As", "Ga", "Ga", "Ga", "Ga", "Ga", "Ga", "As", "As", "As", "As", "As", "As", "Al", "Al", "Al", "Al", "Al", "Al", "As", "As", "As", "As", "As", "As", "Ga", "Ga", "Ga", "Ga", "Ga", "Ga", "As", "As", "As", "As", "As", "As", "Al", "Al", "Al", "Al", "Al", "Al", "As", "As", "As", "As", "As", "As", "Ga", "Ga", "Ga", "Ga", "Ga", "Ga", "As", "As", "As", "As", "As", "As", "Cd", "Cd", "Cd", "Cd", "Cd", "Cd", "Cd", "Cd", "Cd", "Cd", "Cd", "Cd", "Cd", "Cd", "Cd", "Cd", "Cd", "Cd", "Cd", "Cd", "Cd", "Cd", "Cd", "Cd", "Cd", "Cd", "Cd", "Cd", "Cd", "Cd", "Cd", "Cd"], "cartesian_positions_angstrom": [[-1.931, -0.568, -15.184], [-6.028, -7.487, -15.066], [-2.059, -3.475, -15.233], [-7.457, -2.062, -15.205], [-8.484, -5.928, -15.246], [-5.889, -4.526, -15.157], [-10.063, -11.44, -15.192], [-4.564, -1.917, -15.214], [-9.892, -8.534, -15.332], [-7.431, -10.08, -15.224], [-3.369, -6.063, -15.014], [-4.54, -9.979, -15.252], [-8.03, -4.035, -12.961], [-4.004, -11.964, -12.973], [-4.004, -3.995, -12.924], [-8.047, -8.009, -12.964], [-8.022, -12.047, -12.952], [-3.984, -8.069, -12.908], [-6.029, -4.004, -11.33], [-6.022, 0.007, -11.338], [-1.992, -4.006, -11.324], [-1.993, 0.008, -11.34], [-10.014, -8.029, -11.306], [-6.034, -8.031, -11.335], [-6.03, -1.998, -9.94], [-2.002, -1.993, -9.939], [-10.037, -6.011, -9.929], [-10.031, -10.042, -9.927], [-6.024, -6.017, -9.945], [-6.03, -10.036, -9.939], [-4.016, -2.002, -8.521], [-8.03, -2.002, -8.51], [-4.021, -6.02, -8.516], [-8.026, -6.015, -8.511], [-4.019, -10.033, -8.517], [-8.027, -10.038, -8.504], [-8.028, 0.006, -7.094], [-4.012, -8.026, -7.096], [-8.029, -8.025, -7.094], [-4.013, -4.01, -7.099], [-4.013, -0.002, -7.091], [-8.028, -4.01, -7.091], [-10.035, -8.029, -5.66], [-2.008, -4.014, -5.661], [-6.02, -8.029, -5.662], [-6.018, -4.014, -5.661], [-10.036, -12.044, -5.659], [-6.02, -12.044, -5.659], [-10.037, -10.037, -4.256], [-2.007, -6.022, -4.256], [-6.022, -10.037, -4.256], [-6.022, -6.022, -4.256], [-6.022, -2.007, -4.256], [-2.007, -2.007, -4.256], [-8.029, -10.037, -2.844], [-8.029, -6.022, -2.844], [-4.015, -10.037, -2.844], [-4.015, -6.022, -2.844], [-4.015, -2.007, -2.844], [-8.029, -2.007, -2.844], [-8.029, -8.029, -1.422], [-8.029, -4.015, -1.422], [-4.015, -8.029, -1.422], [-4.015, -4.015, -1.422], [-8.029, -12.044, -1.422], [0.0, 0.0, -1.422], [-10.037, -8.029, 0.0], [-2.007, -4.015, 0.0], [-6.022, -8.029, 0.0], [-6.022, -4.015, 0.0], [-10.037, -12.044, 0.0], [-6.022, -12.044, 0.0], [-10.037, -10.037, 1.411], [-2.007, -6.022, 1.411], [-6.022, -10.037, 1.411], [-6.022, -6.022, 1.411], [-6.022, -2.007, 1.411], [-2.007, -2.007, 1.411], [-8.029, -10.037, 2.822], [-8.029, -6.022, 2.822], [-4.015, -10.037, 2.822], [-4.015, -6.022, 2.822], [-4.015, -2.007, 2.822], [-8.029, -2.007, 2.822], [-8.029, -8.029, 4.245], [-8.029, -4.015, 4.245], [-4.015, -8.029, 4.245], [-4.015, -4.015, 4.245], [-8.029, -12.044, 4.245], [0.0, 0.0, 4.245], [-10.035, -8.03, 5.668], [-2.01, -4.024, 5.668], [-6.024, -8.028, 5.672], [-6.019, -4.027, 5.67], [-10.035, -12.047, 5.676], [-6.022, -12.048, 5.675], [-6.021, -10.034, 7.08], [-10.044, -10.034, 7.082], [-2.011, -2.019, 7.08], [-6.024, -2.023, 7.078], [-2.009, -6.026, 7.089], [-6.023, -6.026, 7.103], [-8.031, -10.008, 8.489], [-4.019, -10.016, 8.504], [-8.038, -5.989, 8.5], [-8.031, -2.033, 8.491], [-4.007, -6.062, 8.509], [-4.018, -2.076, 8.497], [-4.036, -0.022, 9.825], [-8.031, -0.007, 9.866], [-8.029, -7.982, 9.933], [-3.988, -4.093, 9.975], [-3.994, -8.044, 10.0], [-8.031, -3.998, 9.987], [-2.042, -0.026, 11.322], [-6.002, -4.068, 11.368], [-9.993, -8.04, 11.399], [-6.041, -7.979, 11.352], [-6.013, 0.007, 11.325], [-2.003, -4.025, 11.412], [-6.548, -9.996, 12.851], [-5.723, -2.054, 12.913], [-9.593, -10.033, 12.996], [-9.867, -6.037, 13.037], [-2.436, -2.022, 12.996], [-6.13, -6.019, 13.059], [-4.068, -12.01, 13.246], [-4.151, -9.288, 14.499], [-7.812, -2.435, 15.143], [-4.247, -1.331, 15.283], [-9.525, -8.065, 15.627], [-3.849, -6.4, 15.16], [-8.082, -5.392, 15.36], [-7.856, -10.485, 15.348], [-5.419, -4.039, 15.338], [-6.551, -7.86, 15.372], [-2.461, -3.762, 15.4], [-10.59, -11.532, 15.645], [-1.558, -0.171, 15.75], [-9.908, -7.439, 18.78], [-7.154, -6.599, 18.142], [-4.349, -5.675, 18.43], [-9.514, -4.695, 18.128], [-9.522, -10.163, 18.07], [-6.734, -9.388, 18.174], [-4.207, -8.335, 17.39], [-6.09, -1.02, 18.112], [-7.273, -12.154, 18.22], [-4.289, -11.038, 18.328], [-6.669, -3.801, 18.172], [-3.796, -2.886, 18.118], [-0.894, -1.868, 18.263]]}, "structure_relaxed_in_r2scan": {"lattice_angstrom": [[-8.029, 0.0, 0.0], [-4.015, -12.044, 0.0], [2.356, 0.444, 36.405]], "species": ["Cd", "Cd", "Cd", "Cd", "Cd", "Cd", "Cd", "Cd", "Cd", "Cd", "Cd", "Cd", "Cd", "Cd", "Cd", "Cd", "Cd", "Cd", "As", "As", "As", "As", "As", "As", "Al", "Al", "Al", "Al", "Al", "Al", "As", "As", "As", "As", "As", "As", "Ga", "Ga", "Ga", "Ga", "Ga", "Ga", "As", "As", "As", "As", "As", "As", "Al", "Al", "Al", "Al", "Al", "Al", "As", "As", "As", "As", "As", "As", "Ga", "Ga", "Ga", "Ga", "Ga", "Ga", "As", "As", "As", "As", "As", "As", "Al", "Al", "Al", "Al", "Al", "Al", "As", "As", "As", "As", "As", "As", "Ga", "Ga", "Ga", "Ga", "Ga", "Ga", "As", "As", "As", "As", "As", "As", "Al", "Al", "Al", "Al", "Al", "Al", "As", "As", "As", "As", "As", "As", "Ga", "Ga", "Ga", "Ga", "Ga", "Ga", "As", "As", "As", "As", "As", "As", "Cd", "Cd", "Cd", "Cd", "Cd", "Cd", "Cd", "Cd", "Cd", "Cd", "Cd", "Cd", "Cd", "Cd", "Cd", "Cd", "Cd", "Cd", "Cd", "Cd", "Cd", "Cd", "Cd", "Cd", "Cd", "Cd", "Cd", "Cd", "Cd", "Cd", "Cd", "Cd"], "cartesian_positions_angstrom": [[-1.919, -0.554, -15.215], [-6.025, -7.443, -14.96], [-2.034, -3.449, -15.191], [-7.408, -2.022, -15.158], [-8.52, -5.942, -15.277], [-5.925, -4.534, -15.097], [-10.022, -11.416, -15.069], [-4.534, -1.952, -15.19], [-9.91, -8.537, -15.314], [-7.409, -10.06, -15.126], [-3.389, -6.046, -15.016], [-4.524, -9.983, -15.249], [-8.049, -4.052, -12.949], [-4.014, -11.956, -12.954], [-3.996, -3.992, -12.9], [-8.052, -7.926, -12.928], [-8.004, -12.069, -12.927], [-3.95, -8.003, -12.888], [-6.035, -4.02, -11.358], [-6.02, -0.001, -11.359], [-1.994, -4.012, -11.325], [-1.984, -0.006, -11.347], [-10.0, -8.047, -11.297], [-6.011, -8.036, -11.355], [-6.032, -2.009, -9.964], [-1.997, -2.005, -9.938], [-10.032, -6.023, -9.936], [-10.022, -10.061, -9.931], [-6.014, -6.025, -9.955], [-6.02, -10.044, -9.954], [-4.019, -2.005, -8.532], [-8.023, -2.005, -8.515], [-4.014, -6.022, -8.52], [-8.019, -6.021, -8.52], [-4.013, -10.038, -8.523], [-8.017, -10.043, -8.513], [-8.028, 0.002, -7.096], [-4.012, -8.03, -7.099], [-8.026, -8.029, -7.099], [-4.013, -4.012, -7.104], [-4.011, -0.007, -7.097], [-8.024, -4.014, -7.097], [-10.034, -8.03, -5.671], [-2.006, -4.014, -5.673], [-6.02, -8.03, -5.67], [-6.018, -4.014, -5.67], [-10.034, -12.044, -5.669], [-6.02, -12.046, -5.668], [-10.037, -10.037, -4.256], [-2.007, -6.022, -4.256], [-6.022, -10.037, -4.256], [-6.022, -6.022, -4.256], [-6.022, -2.007, -4.256], [-2.007, -2.007, -4.256], [-8.029, -10.037, -2.844], [-8.029, -6.022, -2.844], [-4.015, -10.037, -2.844], [-4.015, -6.022, -2.844], [-4.015, -2.007, -2.844], [-8.029, -2.007, -2.844], [-8.029, -8.029, -1.422], [-8.029, -4.015, -1.422], [-4.015, -8.029, -1.422], [-4.015, -4.015, -1.422], [-8.029, -12.044, -1.422], [0.0, 0.0, -1.422], [-10.037, -8.029, 0.0], [-2.007, -4.015, 0.0], [-6.022, -8.029, 0.0], [-6.022, -4.015, 0.0], [-10.037, -12.044, 0.0], [-6.022, -12.044, 0.0], [-10.037, -10.037, 1.411], [-2.007, -6.022, 1.411], [-6.022, -10.037, 1.411], [-6.022, -6.022, 1.411], [-6.022, -2.007, 1.411], [-2.007, -2.007, 1.411], [-8.029, -10.037, 2.822], [-8.029, -6.022, 2.822], [-4.015, -10.037, 2.822], [-4.015, -6.022, 2.822], [-4.015, -2.007, 2.822], [-8.029, -2.007, 2.822], [-8.029, -8.029, 4.245], [-8.029, -4.015, 4.245], [-4.015, -8.029, 4.245], [-4.015, -4.015, 4.245], [-8.029, -12.044, 4.245], [0.0, 0.0, 4.245], [-10.034, -8.029, 5.665], [-2.011, -4.018, 5.662], [-6.026, -8.022, 5.669], [-6.019, -4.025, 5.666], [-10.036, -12.048, 5.674], [-6.023, -12.045, 5.673], [-6.021, -10.028, 7.075], [-10.042, -10.034, 7.078], [-2.014, -2.016, 7.075], [-6.024, -2.021, 7.075], [-2.006, -6.023, 7.078], [-6.021, -6.022, 7.099], [-8.03, -10.009, 8.497], [-4.019, -10.004, 8.502], [-8.041, -5.986, 8.5], [-8.034, -2.025, 8.485], [-4.0, -6.059, 8.503], [-4.02, -2.07, 8.504], [-4.044, -0.021, 9.832], [-8.049, 0.003, 9.851], [-8.025, -7.982, 9.926], [-4.0, -4.091, 9.962], [-3.985, -8.032, 9.991], [-8.042, -3.987, 9.97], [-2.042, -0.025, 11.303], [-6.018, -4.077, 11.332], [-9.992, -8.015, 11.388], [-6.028, -7.96, 11.336], [-6.042, 0.023, 11.297], [-2.011, -4.014, 11.39], [-6.549, -9.985, 12.84], [-5.698, -2.046, 12.866], [-9.61, -10.029, 12.995], [-9.825, -6.011, 13.045], [-2.436, -2.023, 13.005], [-6.163, -6.014, 13.066], [-4.07, -12.036, 13.248], [-4.135, -9.296, 14.383], [-7.869, -2.496, 14.904], [-4.277, -1.352, 15.244], [-9.539, -8.108, 15.602], [-3.891, -6.408, 15.067], [-8.073, -5.453, 15.396], [-7.847, -10.532, 15.324], [-5.436, -4.021, 15.261], [-6.554, -7.926, 15.38], [-2.48, -3.808, 15.423], [-10.599, -11.562, 15.718], [-1.58, -0.288, 15.818], [-9.977, -7.409, 18.925], [-7.216, -6.614, 18.284], [-4.38, -5.666, 18.497], [-9.518, -4.689, 18.189], [-9.442, -10.091, 18.113], [-6.643, -9.368, 18.336], [-4.162, -8.301, 17.327], [-6.066, -0.991, 18.301], [-7.259, -12.136, 18.404], [-4.239, -11.012, 18.374], [-6.683, -3.804, 18.114], [-3.804, -2.873, 18.106], [-0.873, -1.863, 18.368]]}}], "notes_on_the_results": {"notes": ["in cells 1, 2, 3 and 4 the two interfaces together are rich in the semiconductor's anions, as the search could choose among a face's endings and add atoms; a real contact with fewer to draw on could have another barrier", "the search could add or remove atoms at the chemical potentials given, as if from a reservoir, and the interface energy includes what that gained; had the two crystals been their only source, with pure elements left over or the alloy's proportions shifted, the same cells would give 0.78 J/m², or less if those elements reacted in turn", "along (001) this ordered alloy is a stack of pure planes, and the search tried only three of each face's four endings, so which parent compound's layer meets the contact, and a surplus of up to a plane, may come from that limit or from only a slight preference"]}, "run_times": ["structure search with the learned potential PET-MAD, 4 runs (108 to 178 atoms): 523 to 802 s each on 16 vCPUs (AMD EPYC, Intel Xeon).", "r²SCAN relaxation in our DFT code, 3 runs (108 to 162 atoms): 142 to 363 s each on 16 vCPUs (AMD EPYC, Intel Xeon).", "r²SCAN single point in our DFT code (108 atoms): 560 s on 16 vCPUs (AMD EPYC).", "r²SCAN relaxation in our DFT code (178 atoms): 257 s on 60 vCPUs (Intel Xeon).", "r²SCAN single point in our DFT code, 2 runs (162 to 178 atoms): 229 to 273 s each on 60 vCPUs (AMD EPYC).", "r²SCAN single point in our DFT code (152 atoms): 399 s on 16 vCPUs (AMD EPYC)."]}